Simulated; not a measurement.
{"reaction": "HfEtCl3 → HfCl3 + Et", "what": "Loss of Et from trichloro(ethyl)hafnium as a radical, in the gas", "ligands": {"Et": "ethyl"}, "about": "Each species is calculated as one uncharged molecule in vacuum, in its lowest form found, whatever its form in a real solid, liquid or vapour. Molecules are chosen to fill series, and some have never been made.", "series": ["Loss of Et from MEtCl3 as a radical, in the gas", "Loss of X from HfCl3X as a radical, in the gas", "Loss of Et from HfEtZ3 as a radical, in the gas"], "method": {"program": "The DFT code, in Gaussian basis sets, with all electrons and scalar relativity (X2C).", "structures": "Shapes, conformers and spins were searched with the learned potential OrbMol-v2. The lowest few of each spin were then relaxed in PBE0-D3(BJ), which also gave the harmonic vibrations. That used x2c-TZVPPall on C and H, and the energies' basis on other atoms.", "energies": "Single points on those structures, each with a search for lower electronic states, in x2c-TZVPPall (quadruple zeta from K on) with added diffuse functions, and with no counterpoise correction. Open shells are unrestricted, and so is a singlet where that lowers it. Each species has the spin that is lowest in ωB97M-V, which is the main method. ωB97M(2) is a double hybrid. Its second-order term can fail badly for a partly filled d shell, above all in the first row.", "CCSD(T)": "On restricted Hartree–Fock orbitals, in x2c-TZVPPall, plus MP2's change on going to x2c-QZVPPall with added diffuse functions. Hf to Hg instead have cc-pwCVTZ-PP and cc-pwCVQZ-PP, with core potentials. The valence is correlated, with any shells just under it, and the rest is frozen. It isn't extrapolated to a complete basis.", "thermal_terms": "An ideal gas at 1 bar, of rigid rotors with PBE0-D3(BJ)'s unscaled harmonic vibrations. The entropy of modes under about 100 cm⁻¹ is damped by Grimme's formula. Only one conformer counts, so entropies and free energies of floppy molecules are rough. All the methods share these terms, and the spin–orbit shift.", "charges_and_bond_orders": "Intrinsic charges and spin populations come from the DFT code's own form of intrinsic atomic orbitals, and bond orders are Wiberg–Mayer indices in similar orbitals.", "spin_orbit_coupling": "Its shift is that of self-consistent two-component PBE0, in a triple-zeta basis with spin–orbit core potentials on heavy atoms. A light degenerate radical has its first-order lowering instead, and a free F, Cl or Br atom has its hydride's shift plus that lowering (an atom's from the DFT code's built-in PBE atom)."}, "check_against_measurements": "This reaction counts as unchecked, as the check had too few cases like it. On 30 measured transition metals' bond enthalpies (nearly all to F, Cl or methyl, and none of them to Zr or Hf), ωB97M-V is off by a mean of 18 kJ/mol (4.8%), and passes the marks that were set beforehand.", "check_of_the_search": "Of 139 random reactions that were searched again, with 2.5 times the effort and other random starts, 0 of 263 species and 2 of 32 saddles came out over 4 kJ/mol lower. The largest fall in a barrier was 41 kJ/mol (13%). The reaction enthalpies moved by a mean of 0.1 kJ/mol (0.04%). That leaves out 1 whose repeat hadn't ended.", "products_less_reactants": {"enthalpy_at_298_K_kJ_per_mol": {"ωB97M-V": 303.2, "PBE0-D3(BJ)": 293.8, "r²SCAN-D4": 282.6, "ωB97M(2)": 307.0, "CCSD(T)": 302.4}, "agreement": "The 5 values agree on its sign. They span 24 kJ/mol, or 8% of ωB97M-V's.", "its_parts_kJ_per_mol": {"ωB97M-V electronic energy": 312.9, "spin–orbit shift": -0.3, "PBE0-D3(BJ) zero-point energy": -11.6, "heating to 298 K": 2.2}, "PBE0-D3(BJ)_entropy_at_298_K_J_per_mol_K": 173, "ωB97M-V_Gibbs_energy_at_1_bar_kJ_per_mol": {"298 K": 252, "500 K": 216, "700 K": 180}, "D3(BJ)_dispersion's_part_of_PBE0's_value_kJ_per_mol": 12.4}, "the_broken_bond_in_PBE0-D3(BJ)": {"ligand": "Et", "distances_Å": {"Hf–C": 2.162}, "bond_order": 0.92, "relaxed_force_constant_N_per_m": 215, "ligand's_intrinsic_charge_e": -0.29, "ligand's_Bader_charge_e": -0.46, "electronic_energy_to_part_the_unrelaxed_fragments_kJ_per_mol": 352, "their_relaxation_afterwards_kJ_per_mol": {"the rest": -14, "the ligand": -35}}, "ceilings_on_the_rate": {"method": "A rough ceiling, as no path was searched: the equilibrium constant, times the rate at which the two products would rejoin if every collision of hard spheres 5 Å across did so, and at most kT/h. A barrier to rejoining, a change of spin or the need to line up makes the real rate lower, perhaps by powers of ten. It's the forward rate alone, in the high-pressure limit, so a small molecule at a reactor's pressure can be far slower, and a surface far faster. The rates aren't checked against measurements, and an error of 10 kJ/mol changes one 8-fold at 300 °C. The methods share their entropies, whose error can be tenfold too, and isn't in the spread.", "200 °C": {"log10_of_the_rate_per_s": {"ωB97M-V": -14.5, "PBE0-D3(BJ)": -13.4, "r²SCAN-D4": -12.2, "ωB97M(2)": -14.9, "CCSD(T)": -14.4}, "spread_across_methods_in_powers_of_ten": 2.7, "in_ωB97M-V": {"set_by": "the products' parting", "ΔH_kJ_per_mol": 302, "log10_of_the_prefactor_of_exp(−ΔH/RT)_per_s": 18.9}}, "300 °C": {"log10_of_the_rate_per_s": {"ωB97M-V": -8.6, "PBE0-D3(BJ)": -7.8, "r²SCAN-D4": -6.8, "ωB97M(2)": -9.0, "CCSD(T)": -8.6}, "spread_across_methods_in_powers_of_ten": 2.2, "in_ωB97M-V": {"set_by": "the products' parting", "ΔH_kJ_per_mol": 301, "log10_of_the_prefactor_of_exp(−ΔH/RT)_per_s": 18.8}}, "400 °C": {"log10_of_the_rate_per_s": {"ωB97M-V": -4.6, "PBE0-D3(BJ)": -3.8, "r²SCAN-D4": -3.0, "ωB97M(2)": -4.9, "CCSD(T)": -4.5}, "spread_across_methods_in_powers_of_ten": 1.9, "in_ωB97M-V": {"set_by": "the products' parting", "ΔH_kJ_per_mol": 300, "log10_of_the_prefactor_of_exp(−ΔH/RT)_per_s": 18.7}}}, "species": [{"species": "HfEtCl3", "name": "trichloro(ethyl)hafnium", "formula": "C2H5Cl3Hf", "spin": "singlet", "starts_relaxed": {"by the learned potential": 16, "by DFT, until clearly higher": 1}, "in_PBE0-D3(BJ)": {"bonds_to_the_centre": [{"ligand": "Et", "count": 1, "distances_Å": {"Hf–C": 2.162}, "bond_order": 0.92, "relaxed_force_constant_N_per_m": 215, "ligand's_intrinsic_charge_e": -0.29}, {"ligand": "Cl", "count": 3, "distances_Å": {"Hf–Cl": 2.315}, "bond_order": 1.06, "relaxed_force_constant_N_per_m": 247, "ligand's_intrinsic_charge_e": -0.33}], "angles_degrees": {"C–Hf–Cl": [104, 105], "Cl–Hf–Cl": [114]}, "centre's_charge_e": {"intrinsic": 1.29, "Bader": 2.36}, "dipole_moment_D": 1.42, "highest_filled_level_eV": -7.93, "orbital_gap_eV": 6.26, "zero_point_energy_kJ_per_mol": 175.7, "entropy_at_298_K_J_per_mol_K": 429, "strongest_harmonic_infrared_bands_[cm⁻¹,km/mol]": [[388, 157], [485, 40], [500, 20], [3037, 31], [3116, 18]], "atoms_Å": "Hf 0.000 0.000 0.000; C -1.830 -1.440 2.082; C -0.912 -1.743 0.897; H -2.255 -2.354 2.506; H -1.295 -0.930 2.886; H -2.666 -0.801 1.790; H -1.457 -2.274 0.104; H -0.094 -2.413 1.197; Cl 1.283 -0.821 -1.743; Cl -1.788 1.295 -0.698; Cl 1.243 0.963 1.702"}}, {"species": "HfCl3", "name": "hafnium trichloride", "formula": "Cl3Hf", "spin": "doublet", "⟨S²⟩_in_ωB97M-V": 0.751, "starts_relaxed": {"by the learned potential": 16, "by DFT, until clearly higher": 5}, "in_PBE0-D3(BJ)": {"bonds_to_the_centre": [{"ligand": "Cl", "count": 3, "distances_Å": {"Hf–Cl": 2.307}, "bond_order": 1.06, "relaxed_force_constant_N_per_m": 251, "ligand's_intrinsic_charge_e": -0.33}], "angles_degrees": {"Cl–Hf–Cl": [120]}, "centre's_charge_e": {"intrinsic": 1.0, "Bader": 1.93}, "centre's_intrinsic_spin_population": 1.05, "dipole_moment_D": 0.0, "highest_filled_level_eV": -6.13, "orbital_gap_eV": 3.63, "zero_point_energy_kJ_per_mol": 8.3, "entropy_at_298_K_J_per_mol_K": 347, "strongest_harmonic_infrared_bands_[cm⁻¹,km/mol]": [[393, 173]], "atoms_Å": "Hf 0.000 0.000 0.000; Cl 0.525 -2.243 0.124; Cl -2.089 0.659 -0.722; Cl 1.567 1.585 0.594"}}, {"species": "Et", "name": "ethyl radical", "formula": "C2H5", "smiles": "[CH2]C", "spin": "doublet", "⟨S²⟩_in_ωB97M-V": 0.753}], "run_times": ["search over shapes, conformers and spins, with the learned potential OrbMol-v2, 3 runs (4 to 11 atoms): 13 to 26 s each on 4 vCPUs (AMD EPYC, Intel Xeon).", "PBE0-D3(BJ) relaxations and vibrations, in the DFT code (11 atoms): 161 s on 8 vCPUs (AMD EPYC).", "single points in four functionals, with PBE0's charges and bond orders, in the DFT code (11 atoms): 124 s on 8 vCPUs (AMD EPYC).", "PBE0-D3(BJ) relaxations and vibrations, in the DFT code, 2 runs (4 to 7 atoms): 20 to 500 s each on 4 vCPUs (AMD EPYC).", "single points in four functionals, with PBE0's charges and bond orders, in the DFT code, 2 runs (4 to 7 atoms): 19 to 69 s each on 4 vCPUs (AMD EPYC).", "PBE0 single points without and with spin–orbit coupling, in the DFT code, 3 runs (4 to 11 atoms): 6 to 28 s each on 4 vCPUs (AMD EPYC).", "CCSD(T) in a triple-zeta basis, and MP2 in a quadruple-zeta one, in the DFT code (11 atoms): 88 s on 16 vCPUs (AMD EPYC).", "CCSD(T) in a triple-zeta basis, and MP2 in a quadruple-zeta one, in the DFT code (4 atoms): 118 s on 8 vCPUs (AMD EPYC).", "CCSD(T) in a triple-zeta basis, and MP2 in a quadruple-zeta one, in the DFT code (7 atoms): 9 s on 4 vCPUs (AMD EPYC).", "PBE0-D3(BJ) single points of the two unrelaxed fragments, in the DFT code (4 atoms): 16 s on 4 vCPUs (AMD EPYC)."]}